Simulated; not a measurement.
{"formula": "Cr4Ga2CN", "space_group": "P-3m1", "property": "Bader charges", "method": {"name": "r²SCAN, with Bader's analysis of the density", "program": "our DFT code", "known_error": "In our tests on over 100 crystals, our DFT code's and VASP's mean charges of an element differed by 0.01 e in the median, and by about 0.3 e at most, in perchlorates, where our DFT code's match a calculation with all the electrons."}, "notes": ["Sites are numbered by element in the order of the structure's list, and are given only where an element's atoms differ by 0.05 e or more.", "A Bader charge is not an oxidation state: in a salt it's usually smaller, and in an alloy it also counts how the atoms share the space.", "Our own script averages the atoms' charges, and gives any maximum of the density on a bond between two like atoms of a non-metal or metalloid to those atoms.", "Electrons between the atoms, as in an electride, count as an atom's unless the density has a maximum there.", "The remaining notes are on the crystal's structure and ground state.", "r²SCAN can give a metal moments that are too large, or that the real one lacks, and can choose the wrong order."], "caution": "The crystal's structure or ground state is in some doubt; see the notes after the results.", "structure": {"cell": {"a": 2.888, "c": 12.897}, "sites": [["Cr", "2d", "1/3", "2/3", 0.0879], ["Cr", "2d", "1/3", "2/3", 0.4101], ["Ga", "2d", "1/3", "2/3", 0.7523], ["C", "1a", 0, 0, 0], ["N", "1b", 0, 0, 0.5]], "relaxed_in": "r²SCAN", "starting_structure": "a calculated one, made by putting other elements into a structure from the Materials Project or the Crystallography Open Database and relaxing it with the learned potential PET-OMat"}, "values": {"mean_charges_e": {"Cr": 1.02, "Ga": -0.48, "C": -1.54, "N": -1.59}, "charges_of_unlike_sites_e": {"Cr1": 1.0, "Cr2": 1.05}, "mean_basin_volumes_Å3": {"Cr": 9.9, "Ga": 16.9, "C": 10.0, "N": 9.8}}, "ground_state": {"method": "r²SCAN", "program": "our DFT code", "energy_above_hull_meV_per_atom": 23, "magnetic_order": "antiferromagnetic"}, "notes_on_the_results": {"notes": ["The remaining notes are on the crystal's structure and ground state.", "In its magnetic order, a distortion strains the crystal by up to 2.1% and shifts atoms by up to 0.05 Å, which is averaged out in the structure that is given."]}, "run_times": {"this_property": ["Our DFT code, r²SCAN single point with Bader charges (16 atoms, 648 k-points, spin-polarised): 55 s on 16 vCPUs (AMD EPYC)."]}}